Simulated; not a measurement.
{"formula": "Ba2Bi2O2Se3", "space_group": "C2/m", "property": "infrared spectrum", "method": {"name": "r²SCAN+rVV10, from the harmonic vibrations at Γ and the Born charges, with the response to a field in r²SCAN", "program": "dft", "known_error": "In our tests of r²SCAN on 200 measured infrared and Raman lines of 41 crystals, half of the frequencies were within 1.6% and nine in ten within 7%, soft ones worst, but no intensity was compared with a measurement."}, "notes": ["By symmetry, the optical modes are 8Ag + 4Bg, seen in Raman spectra alone; and 4Au + 8Bu, seen in infrared spectra alone.", "Only a few kinds of bond are examined in naming a mode's motion, so it may also stretch others.", "The lines are at their harmonic, transverse frequencies. Stability away from Γ wasn't calculated. Intensities are areas, averaged over directions and for a mole of the formula as it's written. A relative one has the largest as 100, and is null where symmetry forbids the line. Brackets give the direction of the field that is absorbed. Only the main shares of the kinetic energy are given.", "The values leave out spin–orbit coupling.", "The remaining notes are on the crystal's structure and ground state.", "Without spin–orbit coupling, the gap in r²SCAN+rVV10 of a compound of Pb, Bi or Po can be far wider than the real one, as it is in PbTe and Bi₂Te₃.", "With spin–orbit coupling a gap in r²SCAN+rVV10 is usually too narrow, so it needn't be nearer the real one than the gap without."], "structure": {"cell": {"a": 13.905, "b": 4.18, "c": 9.781, "beta": 123.6}, "sites": [["Ba", "4i", 0.0989, 0, 0.3963], ["Bi", "4i", 0.3135, 0, 0.8668], ["O", "4i", 0.3138, 0, 0.6543], ["Se", "2a", 0, 0, 0], ["Se", "4i", 0.3611, 0, 0.2709]], "relaxed_in": "r²SCAN+rVV10", "starting_structure": "a measured one from the Crystallography Open Database"}, "values": {"infrared_active_lines": 12, "strongest_line_cm-1": 504, "its_intensity_km_per_mol": 1619, "total_intensity_km_per_mol": 5306, "highest_polar_longitudinal_frequency_cm-1": 569, "lines": [{"frequency_cm-1": 50, "symmetry": "Bg", "relative_intensity": null, "raman_active": true, "kinetic_energy": "Bi 76%", "motion": "shifts BiO groups"}, {"frequency_cm-1": 57, "symmetry": "Au (∥ b)", "relative_intensity": 38, "raman_active": false, "kinetic_energy": "Bi 56%, Ba 26%, Se 17%", "motion": "stretches Bi–Se"}, {"frequency_cm-1": 63, "symmetry": "Bu (⊥ b)", "relative_intensity": 8, "raman_active": false, "kinetic_energy": "Se 67%, Ba 26%"}, {"frequency_cm-1": 69, "symmetry": "Ag", "relative_intensity": null, "raman_active": true, "kinetic_energy": "Bi 54%, Ba 32%"}, {"frequency_cm-1": 69, "symmetry": "Ag", "relative_intensity": null, "raman_active": true, "kinetic_energy": "Se 58%, Bi 35%"}, {"frequency_cm-1": 78, "symmetry": "Au (∥ b)", "relative_intensity": 47, "raman_active": false, "kinetic_energy": "Se 58%, Ba 42%", "motion": "stretches Bi–Se"}, {"frequency_cm-1": 81, "symmetry": "Bg", "relative_intensity": null, "raman_active": true, "kinetic_energy": "Ba 83%, Bi 16%"}, {"frequency_cm-1": 86, "symmetry": "Ag", "relative_intensity": null, "raman_active": true, "kinetic_energy": "Bi 46%, Se 41%"}, {"frequency_cm-1": 89, "symmetry": "Bu (⊥ b)", "relative_intensity": 6, "raman_active": false, "kinetic_energy": "Ba 52%, Se 37%"}, {"frequency_cm-1": 103, "symmetry": "Bu (⊥ b)", "relative_intensity": 12, "raman_active": false, "kinetic_energy": "Se 51%, Bi 42%", "motion": "stretches Bi–Se"}, {"frequency_cm-1": 107, "symmetry": "Ag", "relative_intensity": null, "raman_active": true, "kinetic_energy": "Ba 68%, Se 17%"}, {"frequency_cm-1": 110, "symmetry": "Bg", "relative_intensity": null, "raman_active": true, "kinetic_energy": "Se 91%", "motion": "stretches Bi–Se"}, {"frequency_cm-1": 127, "symmetry": "Bu (⊥ b)", "relative_intensity": 27, "raman_active": false, "kinetic_energy": "Se 77%, Ba 16%"}, {"frequency_cm-1": 135, "symmetry": "Ag", "relative_intensity": null, "raman_active": true, "kinetic_energy": "Ba 77%, Bi 17%"}, {"frequency_cm-1": 136, "symmetry": "Au (∥ b)", "relative_intensity": 0, "raman_active": false, "kinetic_energy": "Se 100%", "motion": "stretches Bi–Se"}, {"frequency_cm-1": 140, "symmetry": "Bu (⊥ b)", "relative_intensity": 8, "raman_active": false, "kinetic_energy": "Bi 43%, Ba 41%, Se 16%"}, {"frequency_cm-1": 156, "symmetry": "Bu (⊥ b)", "relative_intensity": 1, "raman_active": false, "kinetic_energy": "Se 99%", "motion": "stretches Bi–Se"}, {"frequency_cm-1": 160, "symmetry": "Ag", "relative_intensity": null, "raman_active": true, "kinetic_energy": "Se 66%, Bi 27%", "motion": "stretches Bi–Se"}, {"frequency_cm-1": 276, "symmetry": "Au (∥ b)", "relative_intensity": 43, "raman_active": false, "kinetic_energy": "O 95%", "motion": "turns BiO groups"}, {"frequency_cm-1": 282, "symmetry": "Ag", "relative_intensity": null, "raman_active": true, "kinetic_energy": "O 98%", "motion": "turns BiO groups"}, {"frequency_cm-1": 291, "symmetry": "Bg", "relative_intensity": null, "raman_active": true, "kinetic_energy": "O 98%", "motion": "turns BiO groups"}, {"frequency_cm-1": 302, "symmetry": "Bu (⊥ b)", "relative_intensity": 37, "raman_active": false, "kinetic_energy": "O 93%", "motion": "turns BiO groups"}, {"frequency_cm-1": 504, "symmetry": "Bu (⊥ b)", "relative_intensity": 100, "raman_active": false, "kinetic_energy": "O 95%", "motion": "stretches Bi–O"}, {"frequency_cm-1": 545, "symmetry": "Ag", "relative_intensity": null, "raman_active": true, "kinetic_energy": "O 95%", "motion": "stretches Bi–O"}]}, "ground_state": {"method": "r²SCAN+rVV10", "program": "dft", "energy_above_hull_meV_per_atom": 0, "magnetic_order": "none"}, "notes_on_the_results": {"notes": ["The Born charges, as means over directions and each element's atoms, are 3.01 for Ba, 4.63 for Bi, −2.72 for O and −3.28 for Se. A line's dipole needn't follow from the mean Born charges, since their principal values run from 2.95 to 6.68 for Bi, from −3.58 to −2.16 for O and from −4.91 to −1.36 for Se.", "The remaining notes are on the crystal's structure and ground state.", "The crystal's relaxation began in space group P2_1/c with 18 atoms in the primitive cell, and ended within 0.03 Å of the higher symmetry of space group C2/m."]}, "run_times": {"this_property": ["r²SCAN+rVV10 finite-difference Γ-point phonons with their ground state (9 atoms, 81 k-points): 65 s on 16 vCPUs (AMD EPYC).", "r²SCAN DFPT permittivity and Born charges with their ground state (9 atoms, 81 k-points, further k-points of its own for the field's response): 65 s on 16 vCPUs (AMD EPYC).", "Together these used 35 vCPU-minutes."]}}